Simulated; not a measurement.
{"series": "Ions by the loss of NiPr2 from MCl3(NiPr2), in the gas", "what_changes": "the central atom, M", "about": "These values are gathered from the members' own records, and the series may have further members that aren't given here. A pair of members is compared in the methods that have both. The methods disagree on it if two put it in opposite orders, each by more than any stated margin, and it's otherwise too close to tell if one is within that margin. Signs are counted likewise. A percentage is null where the mean size is within the margin. Agreement between methods doesn't show that they're right.", "quantities": [{"quantity": "the threshold at 0 K of dissociative attachment, with the electron on what is lost, in eV", "methods_and_checks": ["A threshold is the least energy that an electron has to bring for the parts at rest, with no barrier or resonance calculated, and a negative one means that the step gives out energy. Single points in PySCF, in a triple-zeta basis with diffuse functions (quadruple zeta for CCSD(T)), on ωB97X-D3(BJ) structures, with a shared spin–orbit shift and, unless the value is vertical, zero-point energy. A member may never have been made. Each ion has the lowest form that any start reached. Other isomers weren't searched for, and may lie lower. Thresholds of attachment aren't checked against measurements."], "members": [{"member": "e⁻ + ZrCl3(NiPr2) → ZrCl3 + NiPr2⁻", "ωB97M-V": 3.21, "PBE0-D3(BJ)": 3.24, "r²SCAN-D4": 3.11, "B2GP-PLYP-D3(BJ)": 3.43}, {"member": "e⁻ + HfCl3(NiPr2) → HfCl3 + NiPr2⁻", "ωB97M-V": 3.6, "PBE0-D3(BJ)": 3.57, "r²SCAN-D4": 3.44, "B2GP-PLYP-D3(BJ)": 3.75}, {"member": "e⁻ + VCl3(NiPr2) → VCl3 + NiPr2⁻", "note": "In the reference determinant of B2GP-PLYP-D3(BJ), VCl3(NiPr2) is a mixture of spins (⟨S²⟩ is 1.44, against 0.75 for a pure doublet), which makes B2GP-PLYP-D3(BJ) less sure.", "ωB97M-V": 1.9, "PBE0-D3(BJ)": 2.11, "r²SCAN-D4": 2.33, "B2GP-PLYP-D3(BJ)": 1.64}, {"member": "e⁻ + SiCl3(NiPr2) → SiCl3 + NiPr2⁻", "ωB97M-V": 3.45, "PBE0-D3(BJ)": 3.27, "r²SCAN-D4": 3.04, "B2GP-PLYP-D3(BJ)": 3.39}, {"member": "e⁻ + GeCl3(NiPr2) → GeCl3 + NiPr2⁻", "ωB97M-V": 2.29, "PBE0-D3(BJ)": 2.24, "r²SCAN-D4": 2.02, "B2GP-PLYP-D3(BJ)": 2.4}, {"member": "e⁻ + SnCl3(NiPr2) → SnCl3 + NiPr2⁻", "ωB97M-V": 1.81, "PBE0-D3(BJ)": 1.74, "r²SCAN-D4": 1.54, "B2GP-PLYP-D3(BJ)": 1.87}], "agreement": {"margin": 0.05, "all methods": {"on_each_member's_sign": {"agree": 6, "disagree": 0}, "on_each_pair's_order": {"agree": 12, "disagree": 3}}, "PBE0-D3(BJ) against ωB97M-V": {"on_each_member's_sign": {"agree": 6, "disagree": 0}, "on_each_pair's_order": {"agree": 14, "disagree": 0, "too_close_to_tell": 1}, "mean_difference": -0.015, "mean_absolute_difference_as_percent_of_the_mean_size": 3.5, "mean_absolute_difference_in_changes_between_members_as_percent_of_their_mean_size": 15.6}, "r²SCAN-D4 against ωB97M-V": {"on_each_member's_sign": {"agree": 6, "disagree": 0}, "on_each_pair's_order": {"agree": 13, "disagree": 2}, "mean_difference": -0.13, "mean_absolute_difference_as_percent_of_the_mean_size": 10.1, "mean_absolute_difference_in_changes_between_members_as_percent_of_their_mean_size": 33.2}, "B2GP-PLYP-D3(BJ) against ωB97M-V": {"on_each_member's_sign": {"agree": 6, "disagree": 0}, "on_each_pair's_order": {"agree": 13, "disagree": 1, "too_close_to_tell": 1}, "mean_difference": 0.0367, "mean_absolute_difference_as_percent_of_the_mean_size": 5.3, "mean_absolute_difference_in_changes_between_members_as_percent_of_their_mean_size": 21.2}}}, {"quantity": "the threshold at 0 K of dissociative ionisation, in eV", "methods_and_checks": ["A threshold is the least energy that an electron has to bring for the parts at rest, with no barrier or resonance calculated, and a negative one means that the step gives out energy. Single points in PySCF, in a triple-zeta basis with diffuse functions (quadruple zeta for CCSD(T)), on ωB97X-D3(BJ) structures, with a shared spin–orbit shift and, unless the value is vertical, zero-point energy. A member may never have been made. Each ion has the lowest form that any start reached. Other isomers weren't searched for, and may lie lower. The check that follows covers only the members that are marked as within it. On 16 measured thresholds of dissociative ionisation (of halomethanes, three hydrides and three carbonyls), ωB97M-V is off by a mean of 0.25 eV (2.1%), which passes the limit of 3% that was set beforehand, as do its trends."], "members": [{"member": "e⁻ + ZrCl3(NiPr2) → ZrCl3⁺ + NiPr2 + 2 e⁻", "ωB97M-V": 11.83, "PBE0-D3(BJ)": 11.69, "r²SCAN-D4": 11.53, "B2GP-PLYP-D3(BJ)": 11.99}, {"member": "e⁻ + HfCl3(NiPr2) → HfCl3⁺ + NiPr2 + 2 e⁻", "ωB97M-V": 12.11, "PBE0-D3(BJ)": 11.96, "r²SCAN-D4": 11.87, "B2GP-PLYP-D3(BJ)": 12.24}, {"member": "e⁻ + SiCl3(NiPr2) → SiCl3⁺ + NiPr2 + 2 e⁻", "ωB97M-V": 11.94, "PBE0-D3(BJ)": 11.85, "r²SCAN-D4": 11.68, "B2GP-PLYP-D3(BJ)": 11.96}, {"member": "e⁻ + GeCl3(NiPr2) → GeCl3⁺ + NiPr2 + 2 e⁻", "ωB97M-V": 11.52, "PBE0-D3(BJ)": 11.4, "r²SCAN-D4": 11.27, "B2GP-PLYP-D3(BJ)": 11.6}, {"member": "e⁻ + SnCl3(NiPr2) → SnCl3⁺ + NiPr2 + 2 e⁻", "ωB97M-V": 11.22, "PBE0-D3(BJ)": 11.07, "r²SCAN-D4": 10.97, "B2GP-PLYP-D3(BJ)": 11.29}], "agreement": {"margin": 0.05, "all methods": {"on_each_member's_sign": {"agree": 5, "disagree": 0}, "on_each_pair's_order": {"agree": 9, "disagree": 0, "too_close_to_tell": 1}}, "PBE0-D3(BJ) against ωB97M-V": {"on_each_member's_sign": {"agree": 5, "disagree": 0}, "on_each_pair's_order": {"agree": 10, "disagree": 0}, "mean_difference": -0.13, "mean_absolute_difference_as_percent_of_the_mean_size": 1.1, "mean_absolute_difference_in_changes_between_members_as_percent_of_their_mean_size": 6.8}, "r²SCAN-D4 against ωB97M-V": {"on_each_member's_sign": {"agree": 5, "disagree": 0}, "on_each_pair's_order": {"agree": 10, "disagree": 0}, "mean_difference": -0.26, "mean_absolute_difference_as_percent_of_the_mean_size": 2.2, "mean_absolute_difference_in_changes_between_members_as_percent_of_their_mean_size": 5.9}, "B2GP-PLYP-D3(BJ) against ωB97M-V": {"on_each_member's_sign": {"agree": 5, "disagree": 0}, "on_each_pair's_order": {"agree": 9, "disagree": 0, "too_close_to_tell": 1}, "mean_difference": 0.092, "mean_absolute_difference_as_percent_of_the_mean_size": 0.8, "mean_absolute_difference_in_changes_between_members_as_percent_of_their_mean_size": 15.5}}}, {"quantity": "the threshold at 0 K of dissociative attachment, with the electron on what remains, in eV", "methods_and_checks": ["A threshold is the least energy that an electron has to bring for the parts at rest, with no barrier or resonance calculated, and a negative one means that the step gives out energy. Single points in PySCF, in a triple-zeta basis with diffuse functions (quadruple zeta for CCSD(T)), on ωB97X-D3(BJ) structures, with a shared spin–orbit shift and, unless the value is vertical, zero-point energy. A member may never have been made. Each ion has the lowest form that any start reached. Other isomers weren't searched for, and may lie lower. Thresholds of attachment aren't checked against measurements."], "members": [{"member": "e⁻ + ZrCl3(NiPr2) → ZrCl3⁻ + NiPr2", "note": "The methods disagree on the spin of ZrCl3⁻: the triplet is lower in PBE0-D3(BJ), by up to 0.02 eV. The relaxed ZrCl3⁻ is taken as the singlet in every method. In the reference determinant of B2GP-PLYP-D3(BJ), ZrCl3⁻ is a mixture of spins (⟨S²⟩ is 0.62, against 0.00 for a pure singlet), which makes B2GP-PLYP-D3(BJ) less sure.", "ωB97M-V": 2.52, "PBE0-D3(BJ)": 2.59, "r²SCAN-D4": 2.48, "B2GP-PLYP-D3(BJ)": 2.86}, {"member": "e⁻ + HfCl3(NiPr2) → HfCl3⁻ + NiPr2", "ωB97M-V": 2.99, "PBE0-D3(BJ)": 3.01, "r²SCAN-D4": 2.99, "B2GP-PLYP-D3(BJ)": 3.16}, {"member": "e⁻ + SiCl3(NiPr2) → SiCl3⁻ + NiPr2", "ωB97M-V": 1.16, "PBE0-D3(BJ)": 1.11, "r²SCAN-D4": 1.01, "B2GP-PLYP-D3(BJ)": 1.28}, {"member": "e⁻ + GeCl3(NiPr2) → GeCl3⁻ + NiPr2", "ωB97M-V": -0.84, "PBE0-D3(BJ)": -0.86, "r²SCAN-D4": -1.04, "B2GP-PLYP-D3(BJ)": -0.67}, {"member": "e⁻ + SnCl3(NiPr2) → SnCl3⁻ + NiPr2", "ωB97M-V": -1.54, "PBE0-D3(BJ)": -1.61, "r²SCAN-D4": -1.78, "B2GP-PLYP-D3(BJ)": -1.52}], "agreement": {"margin": 0.05, "all methods": {"on_each_member's_sign": {"agree": 5, "disagree": 0}, "on_each_pair's_order": {"agree": 10, "disagree": 0}}, "PBE0-D3(BJ) against ωB97M-V": {"on_each_member's_sign": {"agree": 5, "disagree": 0}, "on_each_pair's_order": {"agree": 10, "disagree": 0}, "mean_difference": -0.01, "mean_absolute_difference_as_percent_of_the_mean_size": 2.5, "mean_absolute_difference_in_changes_between_members_as_percent_of_their_mean_size": 2.8}, "r²SCAN-D4 against ωB97M-V": {"on_each_member's_sign": {"agree": 5, "disagree": 0}, "on_each_pair's_order": {"agree": 10, "disagree": 0}, "mean_difference": -0.126, "mean_absolute_difference_as_percent_of_the_mean_size": 7.0, "mean_absolute_difference_in_changes_between_members_as_percent_of_their_mean_size": 5.2}, "B2GP-PLYP-D3(BJ) against ωB97M-V": {"on_each_member's_sign": {"agree": 5, "disagree": 0}, "on_each_pair's_order": {"agree": 10, "disagree": 0}, "mean_difference": 0.164, "mean_absolute_difference_as_percent_of_the_mean_size": 9.1, "mean_absolute_difference_in_changes_between_members_as_percent_of_their_mean_size": 5.6}}}]}